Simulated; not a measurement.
{"formula": "CaMg3Pd2", "space_group": "P6/mmm", "property": "plasma frequency and Fermi velocity", "method": {"name": "r²SCAN", "program": "The DFT code and BoltzTraP2 26.3.1", "known_error": "In our tests on 28 metals, its plasma frequencies missed the measured ones by 13% in the median and were mostly too high, most of all in the magnets Fe and FeSn, at 1.7 and 2.6 times the measured."}, "notes": ["BoltzTraP2 interpolated the bands from 144 irreducible k-points. The sums over the Fermi surface are at 300 K, without spin–orbit coupling. The plasma frequency is Drude's, unscreened. All electrons are taken to have one mean free path λ, which isn't calculated. Correlations that make electrons heavier are left out.", "These are the figures of the magnetic order that is given, and can change much with that order."], "caution": "The crystal's structure or ground state is in some doubt; see the notes after the results.", "values": {"plasma_frequency_eV": 5.54, "rms_fermi_velocity_1e5_m_per_s": 8.32, "resistivity_times_mean_free_path_1e-16_ohm_m2": 14.2, "lowest_plasma_frequency_eV": 4.71, "highest_plasma_frequency_eV": 6.9, "resistivity_times_mean_free_path_along_best_axis_1e-16_ohm_m2": 10.4, "resistivity_times_mean_free_path_along_worst_axis_1e-16_ohm_m2": 17.3, "spin_polarisation_of_current_percent": 6}, "structure": {"cell": {"a": 5.849, "c": 4.221}, "sites": [["Ca", "1a", 0, 0, 0], ["Mg", "3g", 0.5, 0, 0.5], ["Pd", "2c", "1/3", "2/3", 0]], "relaxed_in": "r²SCAN", "starting_structure": "a calculated one from the Alexandria database"}, "ground_state": {"method": "r²SCAN", "program": "dft", "energy_above_hull_meV_per_atom": 62, "magnetic_order": "ferromagnetic", "kind_of_order_is_decided_in_this_method": false}, "notes_on_the_results": {"notes": ["The plasma frequency is 4.71 eV in the ab plane and 6.90 along c, with a root mean square of 5.54.", "The resistivity times λ is 17.3 × 10⁻¹⁶ Ω m² in the ab plane and 10.4 along c, with a harmonic mean of 14.2.", "The mean plasma frequency is 4.04 eV for the majority spin and 3.79 eV for the minority spin, which add in squares. In these sums the two spins have 0.18 and 0.17 states per eV and atom, with root-mean-square velocities of 8.51 and 8.11 × 10⁵ m/s. With one relaxation time, the current's spin polarisation is 6%, in favour of the majority spin.", "The remaining notes are on the crystal's structure and ground state.", "The magnetic order is undecided, since no order with opposed spins was tried. DFT often gives a metal weak moments that the real one lacks, so this one's may not be real."]}, "run_times": {"this_property": ["r²SCAN single point with band energies (6 atoms, 972 k-points, bands at 60 k-points, spin-polarised): 19 s on 4 vCPUs (AMD EPYC).", "r²SCAN single point with band energies, 2 runs (6 atoms, 972 k-points, spin-polarised): 10 s (bands at 144 k-points) and 20 s (bands at 320 k-points) on 16 vCPUs (AMD EPYC).", "BoltzTraP2, band interpolation and Boltzmann transport, 2 runs (6 atoms): 17 s (9 bands, 60 irreducible k-points) and 22 s (10 bands, 144 irreducible k-points) on 4 vCPUs (Intel Xeon).", "Together these used 12 vCPU-minutes."]}}